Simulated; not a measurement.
{"material": "amorphous SiO₂/largely crystalline HfO₂ with an oxide layer of 50% C and 50% Dy", "family": "dipole layers between amorphous silica and largely crystalline hafnia", "design": {"dopant": "Dy", "codopant": "C", "share": 50}, "added_cations_1e14_per_cm2": {"C": 3.63, "Dy": 3.63}, "method": "Learned potentials made this structure. NEP89 quenched the two films, and PET-MAD relaxed them, and then, with every mass set to 25 u, melted the middle of the stack at 5000 K, held it at 3200 K for 4.5 ps, cooled it to 1400 K in 9 ps and then to 100 K, and relaxed it. r²SCAN in our DFT code at 500 eV (PAW, Γ point, dipole correction) then relaxed it for up to 12 steps, towards 0.12 eV/Å. Atoms tagged 0 stayed where the potentials put them, and those tagged 2 moved as one body. The undoped stacks' and crystalline oxides' values were calculated beforehand in our DFT code, with the same PAW files. A threshold shift is the vacuum step of a blank, which is the same stack with a layer of HfO₂, less this stack's. The learned potential is poor for open 4f shells, so it melted Y in place of Dy, and only the DFT relaxation tells the two apart. There Dy is trivalent, with its 4f electrons held in the core, so their levels are left out of the gap. In trials with C alone, no chain of bonds joined the silica to the hafnia in 12 of 16 cells. The shift of such a cell is that of two separate faces with the oxide between them, and not of a bonded gate stack. About half of the carbon was free CO₂.", "check_against_measurements": "This method missed its check: for six elements, differences between mean shifts were 0.32 V off, where 0.25 was allowed and predicting no change gives 0.44. That supports a large change's direction, and not its size. The other quantities are unchecked. No measured shift was compared for C. Measured with Dy alone, in other stacks: about −0.25 V from a 1 nm cap, of which an unknown share reached the interface (Van Elshocht et al., Journal of Vacuum Science and Technology B 27, 209, 2009).", "limits": "There is no silicon channel, gate metal or fixed charge, and the layer was put at the interface by hand. The potentials have no explicit long-range electrostatics. PET-MAD's energies favour large dipoles more than r²SCAN's do, so it probably exaggerates differences between layers. The slab's free faces can set its gap. The melt's height is fixed by an assumed volume for each oxide, which the added thickness mostly repeats.", "note": "This is one small glass. Its step scatters from glass to glass by 0.6 to 1.2 V, depending on the layer, so only the mean of many is a prediction. A state's shares are as our DFT code divides it among the atoms, and another division would give other shares.", "caution": "Some of these results are doubtful; see the notes after them.", "zero_of_the_shifts": "The blank only adds HfO₂ to HfO₂, which should shift nothing, yet its vacuum step lies 0.26 ± 0.05 V from that of the stack with no layer, for an unknown cause. So the zero of these shifts is unsure by about that much, and those from the blank were mostly more negative than the measured ones.", "threshold_shift_of_all_cells_V": {"mean": -0.302, "standard_error": 0.087, "cells": 124, "mean_from_the_stack_with_no_layer": -0.033}, "r2SCAN": {"vacuum_step_hafnia_less_silica_eV": -0.579, "slab_gap_eV": 3.897, "highest_filled_state_shares": {"Si": 0.01, "O": 0.94, "Hf": 0.03, "Dy": 0.02, "C": 0.0}, "lowest_empty_state_shares": {"Si": 0.0, "O": 0.43, "Hf": 0.54, "Dy": 0.01, "C": 0.02}, "threshold_shift_V": 0.182, "largest_force_left_eV_per_angstrom": 0.349, "dopants": {"C": {"effective_coordination_number": 2.45, "oxygen_bond_angstrom": 1.22, "share_of_its_oxygens_on_Si": 0.0, "share_of_its_oxygens_on_Hf": 0.3}, "Dy": {"effective_coordination_number": 5.59, "oxygen_bond_angstrom": 2.267, "share_of_its_oxygens_on_Si": 0.43, "share_of_its_oxygens_on_Hf": 0.62}}, "Si_O_Si_bridges": 42, "oxygens_on_one_Si": 12, "O_O_bonds": 0}, "structure_from_the_learned_potentials": {"cell_angstrom": [10.5, 10.5, 31.0], "elements": "Si O O Si Si Si Si O O Si Si O Si O O O O O O Si O O Si O O O O Si O Si O Si O O O O O O Si O O O Si O Si O Si Si O Si O Si Si O O Si O O O O O O O Si O Si O O O O O O O O O O Hf O O O O O O Hf Hf O Hf Hf Hf Hf O Hf O O Hf Hf Hf O O O O O O Hf Hf O O O O O O O Hf O O Hf O O O O O Hf O Hf O O O O O O O Hf O Hf O Hf Hf O O O Hf O Hf Hf Dy Dy C Dy O C O O O O C O C O O O O O O Dy O O", "tags": "1110011111001010100011011001101010001010101110000111001010011011011101011112112112111111121112112111212211211121221112212111221212211211211122111111111111111111111111", "positions_angstrom": [[0.12, 1.182, 13.03], [4.049, 4.356, 10.883], [3.173, 8.085, 12.015], [3.596, 3.694, 6.783], [5.059, 10.08, 8.603], [4.253, 4.265, 12.5], [0.892, 5.899, 14.774], [6.169, 2.189, 17.643], [8.653, 4.224, 13.404], [1.691, 7.307, 11.922], [6.963, 6.134, 8.37], [6.933, 4.547, 8.661], [9.929, 9.431, 11.194], [4.485, 0.013, 5.392], [3.554, 4.069, 15.91], [4.47, 0.942, 7.906], [1.678, 1.335, 12.482], [0.477, 1.61, 8.05], [4.698, 9.013, 7.455], [1.615, 8.083, 7.242], [0.886, 4.331, 14.398], [10.256, 5.861, 9.486], [4.222, 6.594, 6.736], [0.061, 4.326, 11.562], [8.083, 3.716, 10.844], [10.227, 4.294, 7.392], [6.672, 10.283, 8.769], [4.332, 9.156, 11.454], [3.744, 2.673, 12.891], [5.058, 1.201, 6.389], [5.816, 4.285, 12.821], [3.952, 9.093, 5.991], [10.144, 10.434, 9.923], [4.401, 7.62, 5.455], [2.312, 8.982, 6.032], [0.42, 6.954, 7.169], [1.264, 6.932, 13.498], [8.428, 6.353, 7.668], [4.269, 3.166, 9.811], [5.656, 6.439, 7.478], [0.575, 8.263, 11.25], [4.059, 3.789, 8.33], [3.197, 1.445, 11.916], [3.339, 1.923, 10.375], [7.222, 3.26, 9.577], [4.502, 2.638, 5.939], [7.608, 0.792, 7.87], [0.862, 3.185, 7.867], [8.03, 2.126, 8.742], [7.205, 7.796, 11.121], [10.139, 10.176, 12.642], [0.824, 4.962, 10.31], [9.959, 5.845, 7.908], [2.048, 3.235, 6.767], [8.421, 8.875, 11.028], [10.395, 0.1, 8.304], [6.883, 7.11, 9.672], [1.39, 3.783, 9.294], [3.802, 5.15, 6.134], [4.242, 9.558, 9.885], [4.008, 0.071, 12.204], [8.996, 0.065, 7.441], [9.965, 6.034, 15.611], [7.042, 5.578, 17.06], [0.916, 9.347, 8.042], [9.185, 3.613, 12.013], [5.791, 2.61, 9.963], [5.818, 8.55, 11.653], [6.688, 1.162, 6.554], [1.869, 6.024, 10.953], [2.917, 7.122, 7.65], [3.399, 5.279, 13.35], [3.539, 7.676, 22.06], [4.126, 2.586, 21.296], [1.344, 0.646, 21.462], [6.812, 0.21, 25.608], [6.94, 5.627, 13.648], [9.439, 2.628, 20.691], [8.742, 5.986, 23.968], [9.146, 7.521, 21.83], [2.044, 5.796, 18.63], [10.006, 3.946, 23.226], [0.189, 1.704, 14.563], [1.431, 3.623, 19.037], [8.456, 8.073, 19.885], [6.667, 8.282, 21.485], [3.7, 5.243, 17.357], [5.761, 6.158, 20.782], [0.28, 2.375, 22.3], [5.34, 5.787, 24.477], [9.421, 9.748, 20.694], [5.657, 2.247, 22.656], [6.946, 9.343, 19.117], [3.653, 9.378, 24.436], [5.154, 2.653, 19.448], [10.482, 5.996, 22.567], [7.679, 7.565, 23.261], [7.711, 6.153, 20.065], [8.446, 4.977, 17.741], [7.29, 4.988, 15.578], [6.724, 4.788, 25.451], [10.254, 4.945, 19.551], [0.444, 7.487, 23.731], [5.572, 9.829, 24.417], [2.678, 7.2, 20.297], [9.751, 7.605, 18.465], [7.486, 2.653, 23.518], [6.279, 6.029, 22.7], [6.426, 1.521, 20.756], [3.442, 3.497, 18.682], [2.064, 2.45, 23.352], [4.836, 7.552, 19.487], [2.816, 0.521, 23.18], [6.138, 7.857, 24.588], [4.285, 7.096, 16.777], [5.839, 10.107, 20.772], [3.859, 5.381, 20.832], [6.458, 0.242, 22.8], [4.698, 4.073, 23.454], [5.718, 6.967, 14.253], [3.586, 6.518, 24.979], [3.033, 4.102, 22.293], [1.28, 1.55, 18.939], [2.661, 0.3, 19.918], [8.621, 9.244, 23.879], [9.965, 0.778, 23.323], [1.886, 6.309, 16.013], [8.977, 2.374, 25.557], [4.787, 9.891, 16.604], [1.913, 5.612, 22.945], [4.533, 1.264, 24.004], [0.098, 5.999, 17.651], [8.206, 2.379, 18.478], [8.254, 0.902, 24.438], [0.478, 3.903, 17.259], [10.261, 9.295, 22.6], [8.379, 4.029, 24.652], [1.472, 3.569, 21.053], [3.931, 10.344, 21.608], [6.376, 4.086, 20.39], [2.536, 7.645, 23.735], [1.531, 9.576, 23.484], [8.4, 4.195, 19.655], [5.505, 8.351, 17.73], [9.698, 0.925, 19.403], [2.388, 2.726, 14.792], [3.85, 10.223, 15.723], [9.416, 3.707, 15.435], [6.998, 0.365, 13.565], [7.412, 10.127, 14.35], [9.565, 2.061, 12.191], [7.688, 6.684, 12.152], [3.398, 0.911, 15.721], [3.434, 9.345, 14.916], [7.403, 2.231, 17.399], [7.034, 7.194, 17.257], [10.264, 9.752, 16.437], [9.709, 10.439, 17.201], [5.721, 4.979, 17.839], [0.328, 9.079, 15.7], [7.831, 9.389, 15.146], [4.548, 0.631, 19.272], [7.935, 2.139, 16.279], [3.687, 7.148, 14.556], [2.36, 8.994, 19.398], [0.931, 7.159, 21.099]]}, "structure_after_r2SCAN": {"cell_angstrom": [10.5, 10.5, 31.0], "elements": "Si O O Si Si Si Si O O Si Si O Si O O O O O O Si O O Si O O O O Si O Si O Si O O O O O O Si O O O Si O Si O Si Si O Si O Si Si O O Si O O O O O O O Si O Si O O O O O O O O O O Hf O O O O O O Hf Hf O Hf Hf Hf Hf O Hf O O Hf Hf Hf O O O O O O Hf Hf O O O O O O O Hf O O Hf O O O O O Hf O Hf O O O O O O O Hf O Hf O Hf Hf O O O Hf O Hf Hf Dy Dy C Dy O C O O O O C O C O O O O O O Dy O O", "tags": "1110011111001010100011011001101010001010101110000111001010011011011101011112112112111111121112112111212211211121221112212111221212211211211122111111111111111111111111", "positions_angstrom": [[0.249, 1.079, 12.898], [4.076, 4.328, 10.895], [3.256, 8.127, 11.983], [3.596, 3.694, 6.783], [5.059, 10.08, 8.603], [4.243, 4.211, 12.513], [1.161, 5.746, 14.545], [6.687, 1.823, 17.338], [8.793, 4.138, 13.315], [1.806, 7.333, 11.835], [6.963, 6.134, 8.37], [6.933, 4.547, 8.661], [9.954, 9.379, 11.161], [4.485, 0.013, 5.392], [4.004, 3.994, 15.687], [4.47, 0.942, 7.906], [1.727, 1.004, 12.211], [0.477, 1.61, 8.05], [4.698, 9.013, 7.455], [1.615, 8.083, 7.242], [1.192, 4.176, 14.182], [10.273, 5.878, 9.479], [4.222, 6.594, 6.736], [0.165, 4.396, 11.539], [8.18, 3.709, 10.795], [10.227, 4.294, 7.392], [6.672, 10.283, 8.769], [4.425, 9.18, 11.464], [3.585, 2.673, 12.912], [5.058, 1.201, 6.389], [5.805, 4.115, 12.872], [3.952, 9.093, 5.991], [10.113, 10.413, 9.91], [4.401, 7.62, 5.455], [2.312, 8.982, 6.032], [0.42, 6.954, 7.169], [1.328, 6.86, 13.342], [8.428, 6.353, 7.668], [4.305, 3.161, 9.803], [5.656, 6.439, 7.478], [0.676, 8.297, 11.192], [4.059, 3.789, 8.33], [3.243, 1.402, 11.884], [3.401, 1.907, 10.353], [7.252, 3.267, 9.568], [4.502, 2.638, 5.939], [7.608, 0.792, 7.87], [0.862, 3.185, 7.867], [8.03, 2.126, 8.742], [7.229, 7.72, 11.117], [10.071, 10.129, 12.611], [0.894, 5.014, 10.265], [9.959, 5.845, 7.908], [2.048, 3.235, 6.767], [8.484, 8.74, 11.015], [10.395, 0.1, 8.304], [6.855, 7.107, 9.658], [1.39, 3.783, 9.294], [3.802, 5.15, 6.134], [4.282, 9.556, 9.897], [4.194, 0.119, 12.208], [8.996, 0.065, 7.441], [10.278, 5.771, 15.477], [7.552, 5.232, 16.974], [0.916, 9.347, 8.042], [9.332, 3.58, 11.907], [5.83, 2.626, 9.981], [5.889, 8.525, 11.678], [6.688, 1.162, 6.554], [1.979, 6.081, 10.816], [2.917, 7.122, 7.65], [3.529, 5.412, 13.244], [4.373, 7.132, 21.771], [4.73, 2.125, 20.998], [1.988, 0.223, 21.122], [7.488, -0.214, 25.263], [7.05, 5.413, 13.596], [10.079, 2.221, 20.369], [9.417, 5.563, 23.623], [9.805, 7.004, 21.442], [2.619, 5.45, 18.421], [10.682, 3.522, 22.881], [0.415, 1.591, 14.422], [1.966, 3.185, 18.756], [8.995, 7.68, 19.562], [7.34, 7.867, 21.162], [4.322, 4.877, 17.296], [6.348, 5.816, 20.509], [0.946, 1.93, 21.982], [6.015, 5.363, 24.132], [10.002, 9.317, 20.382], [6.342, 1.848, 22.312], [7.57, 9.049, 18.805], [4.328, 8.954, 24.091], [5.75, 2.28, 19.192], [11.128, 5.578, 22.277], [8.354, 7.141, 22.916], [8.273, 5.738, 19.744], [8.981, 4.541, 17.481], [7.562, 4.692, 15.471], [7.4, 4.364, 25.106], [10.843, 4.556, 19.253], [1.12, 7.064, 23.386], [6.248, 9.405, 24.072], [3.343, 6.871, 20.012], [10.363, 7.268, 18.199], [8.161, 2.229, 23.173], [6.975, 5.594, 22.371], [7.038, 1.097, 20.425], [3.97, 3.033, 18.401], [2.739, 2.026, 23.007], [5.476, 7.368, 19.286], [3.492, 0.098, 22.835], [6.813, 7.434, 24.243], [4.729, 6.771, 16.761], [6.439, 9.676, 20.464], [4.497, 4.949, 20.411], [7.133, -0.182, 22.455], [5.373, 3.65, 23.109], [6.036, 6.858, 14.367], [4.261, 6.094, 24.634], [3.694, 3.674, 21.965], [1.783, 1.138, 18.622], [3.263, -0.087, 19.541], [9.296, 8.82, 23.534], [10.64, 0.354, 22.978], [2.142, 6.189, 15.807], [9.652, 1.95, 25.212], [4.957, 9.555, 16.412], [2.588, 5.189, 22.6], [5.208, 0.84, 23.659], [0.677, 5.684, 17.392], [8.719, 2.002, 18.208], [8.93, 0.479, 24.093], [1.138, 3.508, 16.886], [10.98, 8.82, 22.211], [9.054, 3.606, 24.308], [2.113, 3.169, 20.742], [4.525, 9.88, 21.24], [7.008, 3.623, 20.245], [3.211, 7.222, 23.39], [2.206, 9.153, 23.139], [8.971, 3.778, 19.42], [6.037, 8.116, 17.456], [10.204, 0.498, 19.094], [2.503, 2.597, 15.07], [3.954, 10.005, 15.677], [9.712, 3.526, 15.224], [6.77, 0.042, 14.007], [7.172, 9.906, 14.877], [9.758, 2.047, 12.069], [7.659, 6.532, 12.085], [3.522, 0.689, 15.856], [3.451, 9.23, 14.81], [7.925, 1.861, 17.122], [7.546, 6.83, 17.206], [10.605, 9.475, 16.021], [10.193, 10.131, 16.901], [6.293, 4.603, 17.852], [0.5, 8.831, 15.158], [7.605, 9.257, 15.758], [5.158, 0.261, 18.956], [8.464, 1.78, 16.006], [3.972, 7.045, 14.602], [3.026, 8.611, 19.009], [1.702, 7.166, 20.988]]}, "notes_on_the_results": {"known_limit": "Where our DFT code holds a lanthanide's 4f shell in the core, it uses pslibrary's PAW files with an added f projector. That projector was set by agreement with VASP, so a repeat in VASP isn't wholly independent. "}, "run_times": ["melt and quench of 2 cells with the learned potential PET-MAD, 64 runs (166 atoms): 3,417 to 6,874 s each on 4 vCPUs (AMD EPYC, Intel Xeon).", "r²SCAN relaxation in our DFT code, 124 runs (166 atoms): 164 to 922 s each on 16 vCPUs (AMD EPYC, Intel Xeon).", "HSE06 single point in our DFT code, 4 runs (166 atoms): 474 to 797 s each on 16 vCPUs (AMD EPYC, Intel Xeon)."]}